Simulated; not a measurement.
{"formula": "MgNb2O6", "space_group": "Pbcn", "property": "point defect", "of": {"defect": "W on Nb's site"}, "method": {"name": "DD-RSH-CAM supercell at one k-point, with the atoms relaxed from where r²SCAN left them after a search in PBEsol, and corrected for its size, with r²SCAN's changes of energy in a larger supercell of 288 atoms", "program": "VASP 6.6.1, with our DFT code for the band gap and the permittivities, and pydefect 0.10.1 for the correction", "known_error": "Seventeen donors' levels were 0.19 eV from measured ones on average, but the six deeper than 0.1 eV were 0.4 off and the worst 1.7; those tests had no larger supercell and no relaxation in the hybrid."}, "notes": ["Charges from +1 to −3 were calculated, in a supercell of 144 atoms whose images lie 11.4 Å apart. There, at one mean-value k-point, away from Γ, VASP relaxed 38 defect structures with PBEsol, and then, with r²SCAN, the best at each charge that the defect held. A relaxation stops, often at its first step in the second functional, once it is predicted to gain under 4 meV more in the first or 8 meV in the second, and that gain is counted. One that runs out of steps may have up to 50 meV left. The size correction (after Kumagai and Oba) uses a static permittivity of 14 to 32 by axis.", "Where W has a partly filled d or f shell, its levels are less sure, since its starting structures and spins come from semilocal functionals, and a hybrid too can misplace such a shell.", "Each charge's spin was chosen at a k-point that splits degenerate levels, and in PBEsol unless another came close there, so a higher one may be the true one. Only the nearest neighbours are listed, so longer bonds may be left out.", "Spin–orbit coupling is left out, though it is strong in the 5d shell of W, so any level or spin that involves that shell is less sure.", "The remaining notes are on the crystal's structure and ground state.", "In a wide-gap oxide of Ti, V, Nb, Ta, Mo or W, the gap in r²SCAN is typically 0 to 15% below the measured edge of absorption, by our tests."], "caution": "Some of these results are doubtful; see the notes after them.", "values": {"host_band_gap_eV": 6.53, "stable_charges": [1, 0, -1, -3], "further_charges_may_be_stable": true, "transition_levels": [{"charges": "+1/0", "above_valence_band_eV": 4.36, "below_conduction_band_eV": 2.17}, {"charges": "0/-1", "above_valence_band_eV": 5.19, "below_conduction_band_eV": 1.35}, {"charges": "-1/-3", "above_valence_band_eV": 5.71, "below_conduction_band_eV": 0.83}], "capture_of_a_carrier": {"charge_before": 0, "captures": "hole", "zero_phonon_line_eV": 4.36, "relaxation_energy_eV": 1.27, "mean_phonon_energy_meV": 88, "huang_rhys_factor": 14.4, "classical_barrier_to_nonradiative_capture_eV": 1.89, "emission_peak_if_radiative_eV": 3.1, "emission_width_at_300_K_eV": 0.81}}, "structure": {"cell": {"a": 14.218, "b": 5.716, "c": 5.028}, "sites": [["Mg", "4c", 0, 0.1655, 0.25], ["Nb", "8d", 0.1597, 0.3161, 0.748], ["O", "8d", 0.0793, 0.1154, 0.5904], ["O", "8d", 0.0958, 0.3948, 0.0714], ["O", "8d", 0.2444, 0.375, 0.4202]], "relaxed_in": "r²SCAN", "starting_structure": "a measured one from the Crystallography Open Database"}, "ground_state": {"method": "r²SCAN", "program": "our DFT code", "energy_above_hull_meV_per_atom": 0, "magnetic_order": "none"}, "notes_on_the_results": {"notes": ["VASP then relaxed the perfect cell and five of the defect's structures in DD-RSH-CAM, on the same lattice. The perfect cell's atoms moved by up to 0.04 Å, which gained 0.93 eV, and the defect's structures were given the same moves beforehand. The valence-band top is the perfect cell's highest level, moved by r²SCAN's step from its k-point to the true top. The gap of 6.53 eV is DD-RSH-CAM's by our DFT code on r²SCAN's structure, plus the 0.18 eV by which relaxing widened it at the cell's k-point. DD-RSH-CAM's share of exact exchange falls from 100% at short range to 22% at long range, which is the inverse of the crystal's electronic permittivity, and is half way between at 0.3 Å. Where a band edge is made of d levels whose shell isn't full, DD-RSH-CAM's gap can be far too wide: by 1 to 3 eV in the monoxides from MnO to NiO (Liu et al., 2020, J. Phys.: Condens. Matter 32, 015502). In our tests it is 0.7 eV too wide in TiO₂, whose shell is empty, and in LiCoO₂, whose cobalt has no moment, it is 6.5 eV where HSE06 gives 4.2.", "With r²SCAN, VASP also relaxed the states that are stable or nearly so in a larger supercell, of 288 atoms whose images lie 15.2 Å apart, and corrected them likewise. That changed their energies by −0.01 eV at +1, 0.00 eV at 0, −0.03 eV at −1, −0.03 eV at −2 and −0.07 eV at −3. DD-RSH-CAM wasn't run in that cell, and its energies at those charges are given the same changes.", "As the Fermi level rises through the gap, the defect's charge goes from +1 to 0, then −1, then −3. (+1/0) lies 4.36 eV above the valence-band top and 2.17 eV below the conduction-band bottom. (0/−1) lies 5.19 eV above the valence-band top and 1.35 eV below the conduction-band bottom. (−1/−3) lies 5.71 eV above the valence-band top and 0.83 eV below the conduction-band bottom. It takes more than one electron at once, but there the charge −2 lies 0.09 eV higher, so near that a negative U isn't shown.", "Counting from the valence-band top, the study from r²SCAN's energies, in HSE06's gap of 5.2 eV, has (+1/0) at 4.01 eV; (0/−1) at 4.61 eV; (−1/−2) at 4.71 eV; (−2/−3) at 4.76 eV. That puts (+1/0) 1.19 eV, (0/−1) 0.59 eV, (−1/−2) 0.48 eV and (−2/−3) 0.44 eV below HSE06's conduction-band bottom. Not all of that study's levels are settled.", "At a charge of +1, it has 5 O at 1.75 to 1.98 Å, where Nb had 5 O at 1.78 to 2.06 Å. At a charge of 0, with one unpaired electron and 82% of the atoms' spin on one W, it has 5 O at 1.76 to 2.02 Å, where Nb had 5 O at 1.78 to 2.06 Å. At a charge of −1, with two unpaired electrons and 86% of the atoms' spin on one W and one Nb, it has 5 O at 1.77 to 2.03 Å, where Nb had 5 O at 1.78 to 2.06 Å. At a charge of −3, it has 6 O at 1.94 to 2.22 Å, where Nb had 5 O at 1.78 to 2.06 Å, and lies 0.3 Å off the site.", "The defect's own relaxation in DD-RSH-CAM gained 0.02 eV at +1, 0.02 eV at 0, 0.28 eV at −1, 0.32 eV at −2 and 0.12 eV at −3.", "At a charge of 0 the defect can capture a hole from the valence-band top, which frees 4.36 eV. The atoms then move, by 1.9 amu^½ Å in mass-weighted distance, and give 1.27 eV to phonons, so the emission peaks at 3.10 eV. Of that relaxation, 0.31 eV is the correction for the cell's size, mostly for the ions' polarisation beyond it. The motion and its forces are only those within the cell. By the forces that set off that motion, the phonons' mean energy is 88 meV, and so the Huang–Rhys factor is 14. That makes the band 0.79 eV wide at half its height in the cold, and 0.81 eV at 300 K. The two states' parabolas cross 1.9 eV up, which is the classical barrier to capture without light. Any error in DD-RSH-CAM's gap passes into these energies. Stiff modes rule the phonons' mean energy, so the Huang–Rhys factor is a lower bound. This isn't the light of a transition within W's own d or f shells, which wasn't calculated. This hybrid's light wasn't checked against measurement.", "In r²SCAN another spin lay about as low at a charge of −1. The hybrid may not have been run with that spin, so such a charge may be more stable than it seems here.", "In the study in r²SCAN, the last electron at a charge of −1 and −3 is bound hardly more deeply, if at all, than one that traps itself in the perfect crystal, which gains 0.65 eV with its self-interaction avoided. So it may belong or pass to the host, and those charges may not be stable."]}, "run_times": {"this_property": ["Our DFT code, r²SCAN DFPT permittivity and Born charges with their ground state (36 atoms, 24 k-points, further k-points of its own for the field's response): 18 s on 16 vCPUs (AMD EPYC).", "Our DFT code, RPA@r²SCAN dielectric matrix at one q-point with its ground state (36 atoms, 2 k-points, 1,705 empty bands, 150 eV screening cutoff): 54 s on 16 vCPUs (AMD EPYC).", "Our DFT code, DD-RSH-CAM single point (36 atoms, 18 k-points): 98 s on 16 vCPUs (AMD EPYC).", "Our DFT code, DD-RSH-CAM's screened stand-in single point with band energies (36 atoms, 18 k-points, bands at 6 k-points): 3.8 min on 16 vCPUs (AMD EPYC).", "Our DFT code, r²SCAN single point (36 atoms, 24 k-points): 10 s on 4 vCPUs (AMD EPYC 9R45).", "Our DFT code, HSE06 single point with band energies (36 atoms, 18 k-points, bands at 6 k-points): 3.7 min on 16 vCPUs (AMD EPYC).", "Our DFT code, r²SCAN single point with band energies (36 atoms, 50 k-points, bands at 4 k-points): 7 s on 16 vCPUs (AMD EPYC).", "Our DFT code, r²SCAN DFPT Γ-point phonons, permittivity and Born charges with their ground state (36 atoms, 24 k-points, further k-points of its own for the field's response): 1.8 min on 16 vCPUs (Intel Xeon).", "pydefect, finite-size charge corrections, 49 runs: 2 to 6 s each on 4 vCPUs, summing to 2.4 min.", "Its runs, timed or not, include those on the perfect crystal, and the semilocal search for the defect's structures."]}}